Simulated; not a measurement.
{"formula": "AgAu3ZnGa", "space_group": "P2_1/m", "property": "Mössbauer parameters", "of": {"nucleus": "197Au"}, "method": {"name": "r²SCAN", "program": "dft", "known_error": "Those of linear gold(I) were 11 to 38% too small, and those of square-planar gold(III) up to 1.9 mm/s off, most of all where the measured one is near zero."}, "notes": ["Spin–orbit coupling is left out, which can move the gradients at and beside Au. In our tests it moved some heavy elements' by next to nothing, and Bi's in Bi₂Se₃ by over half.", "Where the asymmetry is near 1, the signs and Vzz's axis say little."], "values": {"sites": {"Au1": {"isomer_shift_mm_per_s": null, "quadrupole_splitting_mm_per_s": -1.02, "Vzz_1e21_V_per_m2": -9.37, "asymmetry": 0.39, "Vzz_axis": "along its bonds to Ag and Zn"}, "Au2": {"isomer_shift_mm_per_s": null, "quadrupole_splitting_mm_per_s": 0.91, "Vzz_1e21_V_per_m2": 7.45, "asymmetry": 0.99}, "Au3": {"isomer_shift_mm_per_s": null, "quadrupole_splitting_mm_per_s": -0.9, "Vzz_1e21_V_per_m2": -8.35, "asymmetry": 0.29, "Vzz_axis": "at 21° to its shortest bond (to Ga)"}}}, "structure": {"cell": {"a": 6.692, "b": 3.829, "c": 8.545, "beta": 112.91}, "sites": [["Ag", "2e", -0.0015, 0.25, 0.1182], ["Au", "2e", 0.3326, 0.25, 0.4406], ["Au", "2e", 0.3396, 0.25, 0.9832], ["Au", "2e", 0.7171, 0.25, 0.3153], ["Zn", "2e", 0.6317, 0.25, 0.7879], ["Ga", "2e", 0.9832, 0.25, 0.6464]], "relaxed_in": "r²SCAN", "starting_structure": "a calculated one from the Alexandria database"}, "ground_state": {"method": "r²SCAN", "program": "dft", "energy_above_hull_meV_per_atom": 78, "magnetic_order": "none"}, "notes_on_the_results": {"notes": ["The parameters are for atoms at rest. Velocities are for the γ ray of 77.3 keV. The splitting has the sign of eQVzz, for the ground level's tabulated quadrupole moment Q of +547 mb (Stone, IAEA, INDC(NDS)-0833, 2021). A site's number counts its element's sites in the structure's order.", "At Au1 the isomer shift comes out as +1.52 mm/s.", "At Au2 the isomer shift comes out as +1.10 mm/s.", "At Au2 the asymmetry is so near 1 that the quadrupole splitting and Vzz have no sign.", "At Au3 the isomer shift comes out as +1.61 mm/s.", "By Löwdin's projections in the DFT code, Au1's d orbitals hold 9.72 electrons, and dxy + dx²−y² − (dxz + dyz)/2 − dz² is −0.01, with z along the axis of Vzz; Au2's d orbitals hold 9.76 electrons, and dxy + dx²−y² − (dxz + dyz)/2 − dz² is 0.00, with z along the axis of Vzz; Au3's d orbitals hold 9.70 electrons, and dxy + dx²−y² − (dxz + dyz)/2 − dz² is −0.01, with z along the axis of Vzz. These counts move charge from anions to cations, so they compare only between sites with like neighbours, and to about 0.03 electron. A positive imbalance makes Vzz more positive, but uneven p orbitals, which aren't counted, often outweigh it.", "The isomer shift is against a source in Pt, from the density at the nucleus by a straight line that is fitted to the measured shifts of 12 sites. It misses those by nearly a fifth of their range, so the shift isn't given as a value."]}, "run_times": {"this_property": ["r²SCAN single point with electric field gradients (12 atoms, 968 k-points): 32 s on 16 vCPUs (Intel Xeon).", "r²SCAN single point with electric field gradients on a coarser k-mesh as a check (12 atoms, 420 k-points): 31 s on 4 vCPUs (Intel Xeon).", "r²SCAN single point (12 atoms, 420 k-points): 16 s on 16 vCPUs (AMD EPYC).", "Together these used 15 vCPU-minutes."]}}